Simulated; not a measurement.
{"formula": "FrTiCl3", "space_group": "C2/m", "property": "refractive index and optical absorption", "method": {"name": "r²SCAN+U+rVV10 by independent particles, moved to HSE06's gap, without excitons, local fields, phonons or spin–orbit coupling", "program": "dft", "known_error": "We have no test on magnets, and in our tests on 54 other crystals with direct gaps over 1.2 eV, it missed the refractive index measured below the gap by 3% on average."}, "notes": ["In a magnet one shift for all transitions is crude, and those within an ion's own shell, which colour many such crystals, are missing.", "HSE06 can hold up moments and open a false gap in a compound that is really a metal, as many with one d electron or a mixed valence are.", "The onsets share the error of HSE06's gap. In our tests on 44 magnetic insulators of 3d metals, HSE06 missed the measured gap, mostly an edge of absorption, by 0.7 eV on average, and was usually too wide.", "The remaining notes are on the crystal's structure and ground state.", "The crystal's structure is within 0.1 Å of space group P6_3/mmc.", "Nearly all the compounds of Fr from which the hull is built are copies of like elements' compounds, so a missing competing phase is likelier than usual.", "In our tests on five chlorides and bromides, the gap in r²SCAN with a U was up to 1.5 eV too narrow.", "r²SCAN+U+rVV10 can choose the wrong magnetic order, or give one to a crystal that really has none.", "With a U, an order of the d orbitals can distort a crystal far more than it really does."], "caution": "Some of these results are doubtful; see the notes after them.", "structure": {"cell": {"a": 12.695, "b": 7.288, "c": 6.235, "beta": 90.19}, "sites": [["Fr", "4i", 0.3331, 0, 0.2484], ["Ti", "2a", 0, 0, 0], ["Ti", "2c", 0, 0, 0.5], ["Cl", "4i", 0.1597, 0, 0.7511], ["Cl", "8j", 0.0793, 0.2405, 0.2541]], "relaxed_in": "r²SCAN+U+rVV10 (U = 1.4 eV on Ti)", "starting_structure": "a guess, made by putting other elements into another crystal's structure, with its cell estimated from like compounds, by learned potentials and a fit to DFT's volumes"}, "values": {"refractive_index_at_long_wavelengths": 1.81, "electronic_permittivity": 3.29, "refractive_index_at_589_nm": 1.88, "refractive_index_at_589_nm_by_polarisation": {"along a": 1.8, "along b": 1.81, "along c": 2.03}, "birefringence_at_long_wavelengths": 0.115, "birefringence_at_589_nm": 0.227, "abbe_number": null, "onset_of_direct_absorption_at_1_per_μm_eV": 2.7, "onset_above_band_gap_eV": 0.38, "onset_of_direct_absorption_at_10_per_μm_eV": 2.75, "direct_absorption_at_589_nm_per_μm": 0, "efficiency_of_an_ideal_solar_cell_0.5_μm_thick_by_direct_absorption_percent": 8.2}, "ground_state": {"method": "r²SCAN+U+rVV10", "program": "dft", "energy_above_hull_meV_per_atom": 0, "magnetic_order": "antiferromagnetic", "kind_of_order_is_decided_in_this_method": false}, "notes_on_the_results": {"notes": ["Every transition is moved up by 0.49 eV, which makes the least direct gap 2.35 eV, as in HSE06. The band gap in HSE06 is 2.32 eV, and without phonons nothing is absorbed between the two.", "The transition across r²SCAN+U+rVV10's least direct gap is forbidden or nearly so: its Kane energy 2|p|²/m is under 0.01 eV. No transition at that point up to 3.0 eV higher has a mean Kane energy of 1 eV.", "Direct absorption that is under 1 per μm, but can still matter in a thick piece, begins at the least direct gap of 2.35 eV.", "Some polarisation reaches 1 per μm at 2.42 eV, but from 2.44 to 2.69 eV none does, and only at 4.22 eV do they all. The first polarisation lies along b and the last at 6° from c, 90° apart. In between, the strongest absorption falls back to 0.11 per μm, at 2.52 eV.", "Up to 9 eV, the mean ε₂, smoothed by 0.1 eV, has peaks of 1.4 at 2.8 eV and 0.80 at 6.1 eV.", "The mean index rises by 0.1253 from 656 to 486 nm, for an Abbe number of 7.1, which doesn't count, since the crystal absorbs at or near those wavelengths.", "Sunlight (AM1.5G) offers 8.6 mA/cm² above the band gap of 2.32 eV, of which a film 500 nm thick on a mirror, with no reflection at its front, absorbs 4.5. With only the radiative loss of a perfect absorber with that gap, a film's efficiency would be 8.2%.", "A weaker band lies below the main absorption, and the onset at 1 per μm may be either's.", "The remaining notes are on the crystal's structure and ground state.", "The crystal's relaxation began in space group P6_3/mmc with 10 atoms in the primitive cell, and didn't keep that symmetry.", "The magnetic order is undecided, since the lowest states are too close to rank with confidence.", "The gap depends on the order: in r²SCAN+U+rVV10 and on the same k-points, another state, with a net moment of 2.0 μB per formula unit, has a gap that is 0.08 eV narrower."]}, "run_times": {"this_property": ["HSE06 single point with band energies, 2 runs (20 atoms, 8 k-points, bands at 5 k-points, spin-polarised): 57 to 71 s each on 32 vCPUs (Intel Xeon).", "PBEsol+U single point, 2 runs (20 atoms, 4 k-points, spin-polarised): 23 to 39 s each on 4 vCPUs (Intel Xeon).", "PBEsol+U search for the lowest filling of the orbitals (20 atoms, 4 k-points, spin-polarised, light settings): 1.7 min on 4 vCPUs (Intel Xeon).", "r²SCAN+U+rVV10 single point with independent-particle optics, 2 runs (20 atoms, 72 k-points, spin-polarised): 2.1 min (1 k-point for the optics, 57 empty bands) and 52 min (122 empty bands, k·p interpolation between the k-points) on 16 vCPUs (Intel Xeon).", "Together these used 16 vCPU-hours."]}}